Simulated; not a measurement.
{"formula": "MnPdAuZn", "space_group": "I-4m2", "property": "magnetocrystalline anisotropy and orbital moments", "method": {"name": "r²SCAN with spin–orbit coupling, in the projected form, by second variation, summed by tetrahedra, without the spins' canting", "program": "dft", "known_error": "On 20 ferromagnetic metals in our tests, given their measured structures and orders, it had the measured easy direction for 16 and the anisotropy constant within a factor of two for 10, but another order can reverse its sign. r²SCAN has no unique form for spins that can tilt. On 60 random magnets with small cells, in the DFT code but with smearing, older PAW data and coarser k-meshes, the spin–orbit part in its multicollinear form, which we trust less, differed from the projected form's by a median of 21%, and had the other sign for 6."}, "notes": ["These values belong to the calculated collinear order, which may well not be the real one, and another order would have others.", "In the calculated order, spins are opposed in half of the Mn–Mn pairs at 4.38 Å and in all at 4.49 Å. The real crystal's pattern can be another.", "With so heavy an element, second variation can be a third off a self-consistent result.", "The remaining notes are on the crystal's structure and ground state.", "r²SCAN can give a metal moments that are too large, or that the real one lacks, and can choose the wrong order."], "caution": "The crystal's structure or ground state is in some doubt; see the notes after the results.", "structure": {"cell": {"a": 4.491, "c": 6.029}, "sites": [["Mn", "2a", 0, 0, 0], ["Pd", "2c", 0, 0.5, 0.25], ["Au", "2d", 0, 0.5, 0.75], ["Zn", "2b", 0, 0, 0.5]], "relaxed_in": "r²SCAN", "starting_structure": "a calculated one from the Alexandria database"}, "values": {"anisotropy_constant_MJ_per_m3": 3.09, "anisotropy_energy_meV_per_magnetic_atom": 1.2, "easy_axis": "c", "direction_is_clear_of_the_k_point_error": true, "orbital_moments_μB": {"spins along c": {"Mn": 0.0}, "spins along a": {"Mn": 0.006}}}, "ground_state": {"method": "r²SCAN", "program": "dft", "energy_above_hull_meV_per_atom": 60, "magnetic_order": "antiferromagnetic"}, "notes_on_the_results": {"notes": ["Spin–orbit coupling is added to the collinear state by second variation. In r²SCAN the spin moments within atomic spheres are Mn ±4.15 μB.", "The easy axis is c. Spins at right angles to it, along a, cost 1.17 meV per magnetic atom more, so K = 3.09 MJ/m³, to within about 0.07 from the k-points and how they are summed.", "In meV per magnetic atom, the energy along a less that along c is made of +1.15 from spin–orbit coupling in second variation with smearing, +0.00 from removing the smearing and +0.01 from the dipolar fields between the atoms (without a sample's shape). Half the change in each element's spin–orbit energy is Mn −0.09, Pd +0.18, Au +1.10, Zn −0.02. That splits what two elements cause together equally between them, and would add up to the first part if second order were exact.", "Orbital moments are means over a site's atoms, projected on orthogonalised (Löwdin) atomic orbitals, in second variation, and positive where parallel to the atom's spin.", "The dipolar part is summed over the spin density of the run without spin–orbit coupling. It leaves out each atom's field on itself, taking an atom to be all the points that lie nearest to it.", "In its projected form, r²SCAN sees the spin density only along the direction that is being tested, so a tilt of the spins away from that direction has no exchange field. Symmetry lets the spins cant when they lie along some of these directions. The projected form leaves out the energy of that canting, which can exceed the whole anisotropy, and reverse its sign.", "The finest k-mesh has 1,176 points. The directions' energies are summed on it by tetrahedra, which have no smearing but converge more slowly with the k-mesh. The density, the spin and orbital moments and the elements' shares have a Gaussian smearing of 0.1 eV. The PAW data and the cutoff, of 528 eV, are the defaults of the DFT code.", "The anisotropy is for 0 K, and includes the dipolar energy. We haven't tested the orbital moments against measurements. The anisotropy belongs to the distorted crystal, and can be quite different in space group F-43m, with which the relaxation began.", "The remaining notes are on the crystal's structure and ground state.", "The crystal's relaxation began in space group F-43m with 4 atoms in the primitive cell, and didn't keep that symmetry.", "A non-collinear magnetic order, of which none was calculated, is likely to be lower."]}, "run_times": {"this_property": ["r²SCAN single point (16 atoms, 147 k-points, spin-polarised): 49 s on 4 vCPUs (Intel Xeon).", "NumPy and SciPy, dipolar sum over the spin density: 13 s on 4 vCPUs (Intel Xeon).", "r²SCAN single point with force-theorem magnetic anisotropy, continued from the converged state (16 atoms, 147 k-points, 1,176-point k-mesh for the non-self-consistent bands, spin-polarised): 8.3 min on 4 vCPUs (Intel Xeon).", "Together these used 37 vCPU-minutes."]}}